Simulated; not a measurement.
{"property": "binding energies and charge levels of a defect pair", "host": "wurtzite GaN", "formula": "GaN", "space_group": "P6_3mc", "defect": "Fe on a site of Ga next to Zn on a site of Ga", "symbol": "Fe_Ga–Zn_Ga", "method": "The defects' values and the gaps are calculated by DFT, and not measured. The main ones are the hybrid HSE06's, with r²SCAN's beside them where those were obtained. The program is the DFT code, a plane-wave PAW code, at 420 eV, with one mean-value k-point in each supercell. In every functional the cell is held at r²SCAN's lattice, and the host's sites and the distances between them are r²SCAN's. At each charge r²SCAN relaxed many starts in the small cell (sites, bonds made or broken, spins and random moves), and the best of those in the main cell. HSE06 then relaxed the best few at the charges that might be stable, with further starts where a carrier might settle on one atom. Charged cells have Kumagai and Oba's correction (Phys. Rev. B 89, 195205), by our own code, with the static permittivity. Band edges are the perfect crystal's in the same functional, a hybrid's from a coarse mesh plus r²SCAN's change to a fine one, and they aren't shifted to the measured gap. As a check of the size, r²SCAN's lowest structures were relaxed again in the large cell. There is no spin–orbit coupling, dispersion term or vibrational energy. Each run's spin is collinear and fixed. Open shells with no net spin were tried only on dangling bonds in a covalent crystal, or where some moments had turned over by themselves. Holes on separate anions were mostly tried only with parallel spins, so their net spin is undecided.", "known_error": "Against 60 measured levels of pairs, most of them in Si and none a deep one in an oxide, this method's HSE06 missed by 0.09 eV on average and by at most 0.42, so close levels or spins may be in the wrong order, and 14 of the 60 came out metastable or at or beyond a band's edge. Against 18 measured binding energies HSE06 missed by 0.21 eV on average and by at most 0.74, nearly always binding too strongly. Other functionals' values weren't checked against measurements. Levels in wide-gap oxides and nitrides are probably less sure, since they move with the share of exact exchange. The large cell moved about 95% of r²SCAN's levels and bindings by 0.09 eV or less, though it tends to move a layered host's further. Searching 61 defects again, with three times the random moves, found a lower state in HSE06 for 5 of them, by 0.2 to 0.5 eV, and at 7 of 183 stable charges.", "definitions": "The two parts are nearest neighbours of their kinds of site, and an interstitial lies beside its partner or on an atom beside it. A binding energy is the separate parts' energy less the pair's, so it's positive where they attract. At a fixed charge the parts share it in the cheapest way that their counted states allow, which may leave a hole (h⁺) or an electron (e⁻) to the crystal. At a given Fermi level each has its own stable charge, and electrons come and go at that level. A neutral defect is the lowest of its neutral state and its charged ones with their carriers given to the crystal, at the band's edge or self-trapped. Each charge has the lowest sites, shape and spin that were found for it, so a level may join states on unlike sites. Levels are thermodynamic. Stable charges, structures and unlabelled values are HSE06's. A level at or just beyond an edge is of a localised state, and may lie inside the real gap, above all where HSE06's is too narrow. Another functional's values are for the same charges, from its own valence band, and may lie outside its own gap. They're left out where no such state was obtained in it, or its lowest isn't counted. A state isn't counted if a carrier has over 30% of its weight spread on the far half of the atoms, so shallow, hydrogen-like levels are missing, and such a donor or acceptor shows as charged across the gap. Nor is one in which the host breaks down at an extreme charge, by joining its anions with more holes than the parts bring or by further atoms leaving their sites, though most that have a milder charge's shape do count, as do most pairs with v_O at +2. Such states weren't searched in full. A state's energy is its cell's less the perfect cell's, with its electrons exchanged at the valence band's top and no reservoir for its atoms. Its nearest atoms are in Å from its middle. An atom's moment is the spin in its share of the cell, which can be a neighbour's dangling bond's. A small v is a vacancy.", "notes_with_values_in_HSE06_unless_they_name_another_method": [], "band_gap_eV": {"HSE06": 3.2, "r2SCAN": 2.35}, "binding_energies": {"at_fixed_charge": [{"reaction": "Fe_Ga(0) + Zn_Ga(0) → Fe_Ga–Zn_Ga(0)", "binding_eV": {"HSE06": 0.36, "r2SCAN": 0.46, "r2SCAN_in_the_large_cell": 0.45}}, {"reaction": "Fe_Ga(0) + Zn_Ga(-1) → Fe_Ga–Zn_Ga(-1)", "binding_eV": {"HSE06": 0.04, "r2SCAN": 0.04, "r2SCAN_in_the_large_cell": 0.04}}], "by_fermi_level_in_HSE06": [{"fermi_level": "the valence band's top", "reaction": "Fe_Ga(0) + Zn_Ga(0) → Fe_Ga–Zn_Ga(0)", "binding_eV": {"HSE06": 0.36}}, {"fermi_level": "mid-gap", "reaction": "Fe_Ga(0) + Zn_Ga(-1) → Fe_Ga–Zn_Ga(-1)", "binding_eV": {"HSE06": 0.04}}, {"fermi_level": "the conduction band's bottom", "reaction": "Fe_Ga(-1) + Zn_Ga(-1) → Fe_Ga–Zn_Ga(-1) + e⁻", "binding_eV": {"HSE06": -0.41}}], "between_neutral_defects_in_HSE06": {"binding_eV": {"HSE06": 0.36}, "with_their_carriers_in_the_crystal": []}}, "stable_charges_in_HSE06": [0, -1], "charge_transition_levels": [{"transition": "(0/-1)", "above_valence_band_eV": {"HSE06": 0.66, "r2SCAN": 0.61, "r2SCAN_in_the_large_cell": 0.6}, "below_conduction_band_in_HSE06_eV": 2.54}], "parts_alone": {"Fe_Ga": {"stable_charges_in_HSE06": [0, -1], "charge_transition_levels": [{"transition": "(0/-1)", "above_valence_band_eV": {"HSE06": 2.75, "r2SCAN": 2.51, "r2SCAN_in_the_large_cell": 2.51}, "below_conduction_band_in_HSE06_eV": 0.45}]}, "Zn_Ga": {"stable_charges_in_HSE06": [0, -1], "charge_transition_levels": [{"transition": "(0/-1)", "above_valence_band_eV": {"HSE06": 0.34, "r2SCAN": 0.2, "r2SCAN_in_the_large_cell": 0.19}, "below_conduction_band_in_HSE06_eV": 2.86}]}}, "states": [{"method": "HSE06", "charge": 2, "stable_for_fermi_levels_eV": null, "net_spin_μB": 2, "structure": "One Fe lies on a 4-fold site of Ga, with 4 N at 1.70 to 1.79 Å. One Zn lies on a 4-fold site of Ga, with 4 N at 1.98 to 2.25 Å. Those two atoms are 3.29 Å apart. Its largest moments, in μB, are 2.16 on Fe.", "energy_eV": {"HSE06": -226.859}, "of_which_Kumagai_Oba_correction_eV": 0.61}, {"method": "HSE06", "charge": 1, "stable_for_fermi_levels_eV": null, "net_spin_μB": 3, "structure": "One Zn lies on a 4-fold site of Ga, with 4 N at 1.99 to 2.18 Å. One Fe lies on a 4-fold site of Ga, with 4 N at 1.79 to 1.89 Å. Those two atoms are 3.24 Å apart. Its largest moments, in μB, are 3.29 on Fe, -0.18 on N and -0.10 on N.", "energy_eV": {"HSE06": -227.161}, "of_which_Kumagai_Oba_correction_eV": 0.15}, {"method": "HSE06", "charge": 0, "stable_for_fermi_levels_eV": [0.0, 0.66], "net_spin_μB": 4, "structure": "One Zn lies on a 4-fold site of Ga, with 4 N at 1.99 to 2.13 Å. One Fe lies on a 4-fold site of Ga, with 4 N at 1.87 to 1.95 Å. Those two atoms are 3.19 Å apart. Its largest moments, in μB, are 3.81 on Fe, -0.18 on N, 0.17 on N and 0.16 on N.", "energy_eV": {"HSE06": -227.19}, "of_which_Kumagai_Oba_correction_eV": 0, "nearest_atoms": ["Zn -1.60 0.02 0.02", "Fe 1.60 -0.02 -0.02", "N 0.14 -0.98 -0.69", "N 3.15 -0.95 -0.66", "N 1.60 1.81 -0.65", "N 1.61 -0.02 1.93", "N -1.57 1.89 -0.68", "N -1.57 -0.02 2.02", "N -3.19 -0.97 -0.68"], "next_state_found": {"method": "HSE06", "higher_by_eV": {"HSE06": 0.36}, "net_spin_μB": 6, "structure": "One Zn lies on a 4-fold site of Ga, with 4 N at 1.97 to 2.20 Å. One Fe lies on a 4-fold site of Ga, with 4 N at 1.93 to 1.98 Å. Those two atoms are 3.18 Å apart. Its largest moments, in μB, are 4.12 on Fe, 0.56 on N, 0.23 on N, 0.16 on N, 0.16 on N and 0.16 on N."}}, {"method": "HSE06", "charge": -1, "stable_for_fermi_levels_eV": [0.66, 3.2], "net_spin_μB": 5, "structure": "One Zn lies on a 4-fold site of Ga, with 4 N at 2.02 to 2.03 Å. One Fe lies on a 4-fold site of Ga, with 4 N at 1.92 to 1.98 Å. Those two atoms are 3.17 Å apart. Its largest moments, in μB, are 4.12 on Fe, 0.20 on N, 0.15 on N, 0.15 on N and 0.15 on N.", "energy_eV": {"HSE06": -226.528}, "of_which_Kumagai_Oba_correction_eV": 0.161, "nearest_atoms": ["Zn 0.80 -0.46 1.29", "Fe -0.80 0.46 -1.29", "N -0.87 0.50 0.63", "N 0.82 -0.47 -1.95", "N -0.80 2.32 -1.95", "N -2.41 -0.47 -1.95", "N 2.45 0.50 0.63", "N 0.79 -2.37 0.63", "N 0.79 -0.46 3.32"]}, {"method": "HSE06", "charge": -2, "stable_for_fermi_levels_eV": null, "net_spin_μB": 4, "structure": "One Fe lies on a 4-fold site of Ga, with 4 N at 1.97 to 2.10 Å. One Zn lies on a 4-fold site of Ga, with 4 N at 2.00 to 2.04 Å. Those two atoms are 3.09 Å apart. Its largest moments, in μB, are 3.61 on Fe.", "energy_eV": {"HSE06": -223.287}, "of_which_Kumagai_Oba_correction_eV": 0.663}], "search": {"charges_tried": [-3, -2, -1, 0, 1, 2, 3], "r2SCAN_relaxations_in_the_small_cell": 349, "r2SCAN_relaxations_in_the_main_cell": 28, "HSE06_relaxations": 27}, "host_crystal": {"lattice": "relaxed in r²SCAN", "primitive_cell_Å": ["3.1830 0.0000 0.0000", "-1.5915 2.7566 0.0000", "0.0000 0.0000 5.1833"], "atoms_Å": ["Ga 0.0000 1.8377 0.0001", "Ga 1.5915 0.9189 2.5917", "N 0.0000 1.8377 1.9530", "N 1.5915 0.9189 4.5447"], "static_permittivity_in_r2SCAN_xx_yy_zz": [9.6, 9.6, 10.6], "supercells": {"small": {"atoms": 72, "nearest_image_Å": 9.9}, "main": {"atoms": 156, "nearest_image_Å": 12.6, "matrix": [[3, -1, 1], [-2, -3, 2], [1, -2, -2]], "k_point": [0.23, 0.27, 0.25]}, "large": {"atoms": 312, "nearest_image_Å": 16.4}}}, "run_times": ["search of many r²SCAN relaxations, four at a time, in the small cell, 10 runs (72 atoms): 744 to 2,447 s each on 16 vCPUs (AMD EPYC).", "r²SCAN relaxation, in the main cell, 33 runs: 49 to 264 s each on 8 vCPUs (AMD EPYC).", "HSE06 band edges, in the primitive cell (4 atoms): 11 s on 32 vCPUs (AMD EPYC).", "r²SCAN band edges, in the primitive cell, 2 runs (4 atoms): 6 to 9 s each on 32 vCPUs (AMD EPYC).", "HSE06 relaxation, in the main cell, 28 runs: 6 to 24 s each on one H100.", "r²SCAN relaxation, in the large cell: 58 s on 32 vCPUs (AMD EPYC).", "r²SCAN relaxation, in the large cell, 4 runs: 9 to 13 s each on one H100."]}